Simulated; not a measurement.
{"formula": "V8Ga2Al", "space_group": "C2/m", "property": "electric field gradients and quadrupole couplings", "method": {"name": "r²SCAN", "program": "dft", "known_error": "In our tests on 74 crystals, none a known magnet or with a U, 83 quadrupole couplings lay typically 10% from the measured ones, but small ones can be far off, and in four salts with nearly degenerate d orbitals Fe's Mössbauer splittings were mostly 1.6 to 3 times too large."}, "notes": ["The gradients are for atoms at rest. Vzz is the tensor's principal value of largest size. A coupling is the size of eQVzz/h, for the isotope's tabulated quadrupole moment Q (Stone, IAEA, INDC(NDS)-0833, 2021). A site's number counts its element's sites in the structure's order.", "The gradients are those of the magnetic state, whose order, uneven filling of the orbitals or slight distortion can give a site a gradient or an asymmetry that the structure's symmetry forbids. Where it makes a site's atoms differ, the largest is given. An NQR line leaves out the hyperfine field of that order, which would split it.", "The remaining notes are on the crystal's structure and ground state.", "r²SCAN can give a metal moments that are too large, or that the real one lacks, and can choose the wrong order."], "caution": "Some of these results are doubtful; see the notes after them.", "values": {"sites": {"V1": {"Vzz_1e21_V_per_m2": 2.88, "asymmetry": 0.0, "isotope": "51V", "quadrupole_coupling_size_MHz": 3.62, "highest_NQR_line_MHz": 0.775}, "V2": {"Vzz_1e21_V_per_m2": 2.39, "asymmetry": 0.12, "isotope": "51V", "quadrupole_coupling_size_MHz": 3.01, "highest_NQR_line_MHz": 0.643}, "V3": {"Vzz_1e21_V_per_m2": -2.53, "asymmetry": 0.03, "isotope": "51V", "quadrupole_coupling_size_MHz": 3.18, "highest_NQR_line_MHz": 0.682}, "V4": {"Vzz_1e21_V_per_m2": 1.18, "asymmetry": 0.51, "isotope": "51V", "quadrupole_coupling_size_MHz": 1.49, "highest_NQR_line_MHz": 0.31}, "Ga": {"Vzz_1e21_V_per_m2": -2.24, "asymmetry": 0.79, "isotope": "69Ga", "quadrupole_coupling_size_MHz": 9.24, "highest_NQR_line_MHz": 5.08}, "Al": {"Vzz_1e21_V_per_m2": 1.61, "asymmetry": 0.01, "Vzz_axis": "at 67° to its shortest bond (to V)", "isotope": "27Al", "quadrupole_coupling_size_MHz": 5.7, "highest_NQR_line_MHz": 1.71}}}, "structure": {"cell": {"a": 12.581, "b": 4.266, "c": 6.546, "beta": 119.4}, "sites": [["V", "4i", 0.0927, 0, 0.4525], ["V", "4i", 0.1792, 0, 0.8916], ["V", "4i", 0.3581, 0, 0.8139], ["V", "4i", 0.4641, 0, 0.2659], ["Ga", "4i", 0.2832, 0, 0.35], ["Al", "2a", 0, 0, 0]], "relaxed_in": "r²SCAN", "starting_structure": "a calculated one from the Alexandria database"}, "ground_state": {"method": "r²SCAN", "program": "dft", "energy_above_hull_meV_per_atom": 63, "magnetic_order": "antiferromagnetic"}, "notes_on_the_results": {"notes": ["By Löwdin's projections, Al's p orbital along the axis of Vzz holds 0.80 electrons, and the two across it 0.96 each on average. These counts move charge from anions to cations, so they compare only between sites with like neighbours, and to about 0.03 electron. In our tests an imbalance of under 0.2 electron followed the gradient poorly.", "At V1, V2, V3, V4 and Ga, a coarser mesh of k-points may change the gradient by up to a quarter, or by 0.04 × 10²¹ V/m² where it is small."]}, "run_times": {"this_property": ["r²SCAN single point with electric field gradients, 2 runs (22 atoms, spin-polarised): 74 s (288 k-points) and 2.2 min (616 k-points) on 16 vCPUs (AMD EPYC).", "r²SCAN single point (22 atoms, 324 k-points, spin-polarised): 1.8 min on 16 vCPUs (AMD EPYC).", "Together these used 84 vCPU-minutes."]}}